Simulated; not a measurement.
{"series": "Guests put into the same voids of amorphous Ti₃₅Al₁₅N₅₀, in which only the guest changes", "guest": "Rh", "host": "amorphous Ti₃₅Al₁₅N₅₀", "what": "One extra Rh atom, put in turn into each cell's roomiest void and the roomiest that lies 4.5 Å or more from that, and the lowest way that was found out of the place in which it comes to rest. That can be the site of a host atom, which it has pushed away. These are single hops, often uphill or with neighbours moving too, and not a path across the film.", "method": "Plane-wave PAW DFT in our DFT code, in neutral cells at the host's own lattice, with a Gaussian smearing of 0.1 eV and no vibrational terms. r²SCAN relaxed the atoms to about 0.025 eV/Å, and ran climbing-image elastic bands to 0.06, at the one k-point (¼, ¼, ¼) and without the program's default test that a top has only one unstable direction. Its energies are single points with a search for lower electronic states, on a shifted 2×2×2 mesh, with a smooth cutoff centred on 510 eV, and are extrapolated to no smearing. PBEsol and RPBE have the same structures, scaled to the host's volume in that functional, with no relaxation or search of their own, so a very low barrier can come out negative. They start from r²SCAN's state, or for a foreign guest from V to Ni afresh, with a moment on it.", "search": "The learned potential PET-MAD-S 1.6 let the guest fall, up to six times, to any lower state that it found within 2 Å or behind a barrier under 0.3 eV. It then pulled it in up to 16 directions until it rested in a well 2 Å or more away, and relaxed up to six of those paths. r²SCAN ran up to four of the lowest. From r²SCAN's start, another learned potential then made bands to up to 32 points around the guest, and r²SCAN ran up to three of the lowest. Where r²SCAN met a lower start, both searches proposed again from there, for up to six rounds in all. r²SCAN's lowest band from the last start that moves the guest 1.8 Å or more is given, with any that ends in a well preferred.", "definitions": "The solution energy is the cell's with the guest, less the host's and that of an atom of the guest's element. Where the host relaxed to a lower state once the guest was taken out, that state is the reference (host_settled_by_eV). The barrier is the path's top over its start, and the top over the element is the sum of those two. Any settling of the glass along the path counts in its top and end. Where the guest's resting place includes the chief moves of a still lower state, which the same cell reached once a guest was taken out in another run, that one is the reference (host_settled_in_another_run_by_eV). An element's reference is its crystal, relaxed in each functional: face-centred cubic Rh. A rate is (kT/h) exp(−barrier/kT), with that prefactor assumed, for a guest that is already at the start. It ignores the hop back, and so is no rate of diffusion. Neighbours lie within 0.45 Å of the sum of the two covalent radii. Charges and volumes are Bader's, and are null where the program warned of unstable basins at or beside the guest, and for Be, whose charges proved erratic. Moments are Hirshfeld's, and in a host that is otherwise no magnet a small one on the cell alone may be an artefact. atoms_near lists those within 3.6 Å of the guest, by their x, y and z from it in Å. band is at the one k-point, and gives each image's distance of the guest from its start in Å, and its energy in eV. Of the other bands, an unfinished one was usually stopped as too high, so its top is no saddle, and one to no well ends under 0.05 eV below its top. band's_warnings are the program's own codes. estimated_change_at_a_relaxed_volume_eV comes from the pressures and the bulk modulus, and isn't included in any value.", "lab_check": "This missed its check. It rests on three loose measurements of Cu's activation energy, with a mark of 25% on average. The last probably includes the energy of solution, and our mean top over the element is 58% under it. We found no value that we could use for amorphous Ta–N, Ta–Si–N, Ti–Si–N, W–N or a carbide. In 32 scored cases in metallic glasses the same barrier was on average 53% off, and too low in all. So these single hops' barriers and rates shouldn't be taken for those of long-range diffusion. No solution energy was checked.", "known_errors": "Sites differ, so in nitrides and carbides a case's mean solution energy has a standard error of about 0.24 eV (34% of its typical size), and its mean barrier one of 0.23 eV (18%). In other hosts those are 0.16 eV (26%) and 0.18 eV (16%). A missed path leaves a barrier too high, and a missed site leaves a solution energy too high and usually its barrier too low. A settling of the glass that no run exposed counts as binding, and leaves a solution energy too low. The later rounds of the search lowered the first round's top by over 0.1 eV in 161 of 791 voids. In 5% of hops the motion across the top is chiefly the host's, so the barrier of the guest's own step may differ. In 15 cases, a search twice as hard from another seed moved 90 solution energies by a mean of 0.24 eV (31% of their mean size): 22 down and 14 up by over 0.1 eV, and at worst by 2.0. It moved 88 barriers by a mean of 0.29 eV (22% of their mean size): 22 down and 24 up by over 0.1 eV, and at worst by 2.5. It moved those 15 cases' mean barriers by a mean of 0.16 eV (12% of their mean size). Going from the one k-point to the mesh moved 1309 barriers of voids and vacancies by a mean of 0.05 eV (5% of their mean size), and a 3×3×3 mesh then moved 16 voids' barriers by a mean of 0.02 eV (1% of their mean size). VASP's r²SCAN, on the same structures, differed from 23 barriers by a mean of 0.005 eV (0.5% of their mean size). The test of a top's order left 13 voids' barriers unchanged, 12 of them in metallic glasses. Three more, in trial cells of nitrides, gave no comparison, as the repeat found a lower start. No larger cell was tried.", "the_host": {"cells": "3 periodic cells with no surface, chosen from four or five for a low energy and no strong Bragg peak, though so small a cell can be partly ordered or demixed. Learned potentials quenched them from the melt (NEP89, under 1 GPa, at about 400 K/ps; PET-MAD-S 1.6 at about 200 K/ps), with springs to keep hot anions from pairing. The learned PET-MAD-S 1.6 annealed each briefly and kept whichever of 430 or more local disturbances, swaps of unlike atoms among them, lowered it, and r²SCAN relaxed it to about zero stress. Such a glass can still settle further, and a deposited film can be more porous, less pure or crystalline.", "atoms_in_a_cell": {"Al": 18, "N": 60, "Ti": 42}, "in_r²SCAN_without_spin": {"density_g_cm3": 4.16, "one_cell's_rough_bulk_modulus_GPa": 170, "states_at_the_Fermi_level_per_eV_and_atom": 0.29, "mean_Bader_charges_e": {"Al": 2.34, "N": -1.94, "Ti": 1.77}}}, "over_the_voids": {"solution_energy_eV": {"count": 6, "mean": {"r²SCAN": 0.86, "PBEsol": 0.69, "RPBE": 0.89}, "r²SCAN's_range": [1.99], "r²SCAN's_standard_error": 0.36, "methods'_agreement_beyond_0.05_eV": {"on_each_member's_sign": {"agree": 6, "disagree": 0}, "on_each_pair's_order": {"agree": 15, "disagree": 0}}}, "barrier_eV": {"count": 6, "mean": {"r²SCAN": 1.12, "PBEsol": 1.09, "RPBE": 1.01}, "r²SCAN's_standard_error": 0.28, "methods'_agreement_beyond_0.05_eV": {"on_each_member's_sign": {"agree": 6, "disagree": 0}, "on_each_pair's_order": {"agree": 8, "disagree": 5, "too_close_to_tell": 2}}}, "top_over_the_element_eV": {"count": 6, "mean": {"r²SCAN": 1.98, "PBEsol": 1.78, "RPBE": 1.9}, "r²SCAN's_range": [1.05, 3.03], "r²SCAN's_standard_error": 0.3, "methods'_agreement_beyond_0.05_eV": {"on_each_member's_sign": {"agree": 6, "disagree": 0}, "on_each_pair's_order": {"agree": 13, "disagree": 1, "too_close_to_tell": 1}}}}, "voids": [{"cell": 1, "solution_energy_eV": {"r²SCAN": 0.49, "PBEsol": 0.54, "RPBE": 0.49}, "barrier_eV": {"r²SCAN": 0.92, "PBEsol": 0.47, "RPBE": 0.95}, "top_over_the_element_eV": {"r²SCAN": 1.41, "PBEsol": 1.01, "RPBE": 1.44}, "end_over_start_eV": {"r²SCAN": 0.49, "PBEsol": -0.18, "RPBE": 0.68}, "log10_of_the_hop's_rate_per_s": {"100 °C": {"r²SCAN": 0.5, "PBEsol": 6.6, "RPBE": 0.1, "spread": 6.5}, "400 °C": {"r²SCAN": 6.3, "PBEsol": 9.7, "RPBE": 6.1, "spread": 3.6}}, "host_settled_in_another_run_by_eV": {"r²SCAN": 0.12}, "in_r²SCAN": {"start's_distance_from_the_void_Å": 1.4, "at_the_start": {"neighbours": {"Al": {"count": 1, "shortest_Å": 2.37, "mean_Å": 2.37}, "N": {"count": 2, "shortest_Å": 2.04, "mean_Å": 2.07}, "Ti": {"count": 4, "shortest_Å": 2.47, "mean_Å": 2.69}}, "charge_e": -0.64, "volume_Å³": 21.0, "moment_μB": 0.0, "cell's_moment_μB": 0.3}, "host_atoms_displaced_over_1_Å_at_the_start": {"Ti": 1}, "rise_in_the_cell's_pressure_on_insertion_GPa": 2.23, "estimated_change_at_a_relaxed_volume_eV": {"solution_energy": -0.13, "barrier": 0.1}, "at_the_top": {"neighbours": {"Al": {"count": 1, "shortest_Å": 2.72, "mean_Å": 2.72}, "N": {"count": 2, "shortest_Å": 2.14, "mean_Å": 2.15}, "Ti": {"count": 7, "shortest_Å": 2.32, "mean_Å": 3.0}}, "charge_e": -0.33, "volume_Å³": 20.1, "moment_μB": 0.0}, "moving_most_across_the_top": "the guest", "at_the_end": {"neighbours": {"Al": {"count": 2, "shortest_Å": 2.38, "mean_Å": 2.64}, "N": {"count": 2, "shortest_Å": 2.25, "mean_Å": 2.32}, "Ti": {"count": 6, "shortest_Å": 2.48, "mean_Å": 2.8}}, "charge_e": -1.34, "volume_Å³": 23.7, "moment_μB": 0.0, "cell's_moment_μB": 1.4}, "jump_Å": 2.26, "neighbours_left_behind": 5, "other_atoms_that_moved_over_1_Å": ["N 1.5", "N 1.1"], "band": [[0.0, 0.0], [0.1, 0.09], [0.2, 0.17], [0.9, 0.79], [1.4, 0.73], [1.4, 0.8], [1.5, 0.9], [1.6, 0.87], [1.7, 0.72], [1.5, 0.39], [2.3, 0.47]], "band's_warnings": ["neb_end_point"], "other_bands'_tops_eV": ["2.47 (unfinished)", "3.31 (unfinished)", "3.61 (unfinished)"], "moved_with_spin": false, "rise_in_the_cell's_pressure_from_start_to_top_GPa": -1.2}}, {"cell": 1, "solution_energy_eV": {"r²SCAN": 0.2, "PBEsol": 0.22, "RPBE": 0.35}, "barrier_eV": {"r²SCAN": 0.84, "PBEsol": 0.86, "RPBE": 0.76}, "top_over_the_element_eV": {"r²SCAN": 1.05, "PBEsol": 1.09, "RPBE": 1.11}, "end_over_start_eV": {"r²SCAN": -1.15, "PBEsol": -1.24, "RPBE": -0.98}, "log10_of_the_hop's_rate_per_s": {"100 °C": {"r²SCAN": 1.5, "PBEsol": 1.2, "RPBE": 2.6, "spread": 1.4}, "400 °C": {"r²SCAN": 6.8, "PBEsol": 6.7, "RPBE": 7.4, "spread": 0.7}}, "in_r²SCAN": {"start's_distance_from_the_void_Å": 1.6, "at_the_start": {"neighbours": {"Al": {"count": 2, "shortest_Å": 2.48, "mean_Å": 2.57}, "N": {"count": 2, "shortest_Å": 2.1, "mean_Å": 2.12}, "Ti": {"count": 6, "shortest_Å": 2.52, "mean_Å": 2.96}}, "charge_e": -0.75, "volume_Å³": 20.8, "moment_μB": 0.0, "atoms_near": "N 1.99 -0.40 0.54; N -2.11 -0.15 -0.32; Al -1.75 -0.30 1.73; Ti 2.08 1.34 -0.47; Ti -1.17 -1.58 -1.59; Ti 1.40 -2.13 -0.36; N 0.90 1.83 1.69; Al -0.20 1.48 -2.21; N -0.13 -1.00 2.50; N -1.46 2.55 -1.45; Ti 1.91 -1.43 2.34; Ti -0.66 -2.88 1.66; Al -2.89 1.45 -1.04; Ti 0.30 0.79 3.34; N 1.65 2.05 -2.24; N 0.46 -2.98 -1.94"}, "host_atoms_displaced_over_1_Å_at_the_start": {}, "rise_in_the_cell's_pressure_on_insertion_GPa": 0.98, "estimated_change_at_a_relaxed_volume_eV": {"solution_energy": -0.05, "barrier": -0.02}, "at_the_top": {"neighbours": {"Al": {"count": 3, "shortest_Å": 2.56, "mean_Å": 2.85}, "N": {"count": 2, "shortest_Å": 2.21, "mean_Å": 2.36}, "Ti": {"count": 3, "shortest_Å": 2.29, "mean_Å": 2.46}}, "charge_e": -0.76, "volume_Å³": 21.1, "moment_μB": 0.0}, "moving_most_across_the_top": "the guest", "at_the_end": {"neighbours": {"Al": {"count": 1, "shortest_Å": 2.53, "mean_Å": 2.53}, "N": {"count": 1, "shortest_Å": 2.13, "mean_Å": 2.13}, "Ti": {"count": 8, "shortest_Å": 2.43, "mean_Å": 2.84}}, "charge_e": -1.91, "volume_Å³": 26.6, "moment_μB": 0.0, "cell's_moment_μB": 0.0}, "jump_Å": 4.08, "neighbours_left_behind": 8, "other_atoms_that_moved_over_1_Å": ["Al 2.6"], "band": [[0.0, 0.0], [0.8, 0.86], [1.8, 0.24], [2.4, -0.26], [2.4, -0.18], [2.4, -0.14], [2.3, 0.07], [2.7, 0.34], [3.1, 0.01], [3.7, -0.35], [4.1, -1.08]], "other_bands'_tops_eV": ["0.86", "0.86", "0.86"], "moved_with_spin": false, "rise_in_the_cell's_pressure_from_start_to_top_GPa": 0.28}}, {"cell": 2, "solution_energy_eV": {"r²SCAN": 1.68, "PBEsol": 1.38, "RPBE": 1.67}, "barrier_eV": {"r²SCAN": 0.79, "PBEsol": 1.12, "RPBE": 0.82}, "top_over_the_element_eV": {"r²SCAN": 2.47, "PBEsol": 2.51, "RPBE": 2.49}, "end_over_start_eV": {"r²SCAN": 0.74, "PBEsol": 0.94, "RPBE": 0.69}, "log10_of_the_hop's_rate_per_s": {"100 °C": {"r²SCAN": 2.2, "PBEsol": -2.3, "RPBE": 1.8, "spread": 4.5}, "400 °C": {"r²SCAN": 7.2, "PBEsol": 4.7, "RPBE": 7.0, "spread": 2.5}}, "in_r²SCAN": {"start's_distance_from_the_void_Å": 0.3, "at_the_start": {"neighbours": {"Al": {"count": 3, "shortest_Å": 2.33, "mean_Å": 2.57}, "N": {"count": 3, "shortest_Å": 2.02, "mean_Å": 2.16}, "Ti": {"count": 5, "shortest_Å": 2.68, "mean_Å": 2.79}}, "charge_e": -0.55, "volume_Å³": 17.8, "moment_μB": 0.0, "atoms_near": "N 0.56 -1.93 -0.10; N -0.71 1.75 0.77; Al -0.10 -1.33 1.91; N -2.23 -0.72 -0.65; Al 0.25 2.60 -0.60; Ti 1.01 1.56 1.93; Ti -1.04 -2.09 -1.33; Al -1.99 0.99 -1.54; Ti 2.77 0.37 -0.06; Ti -2.59 0.70 1.03; Ti 1.69 -1.27 -1.98; N -0.53 1.99 -2.20; N -0.09 -1.24 -2.88; N 1.17 -0.30 2.91; N 1.99 2.43 0.26; N 2.36 0.66 -2.01; N -1.84 -1.01 2.57"}, "host_atoms_displaced_over_1_Å_at_the_start": {"N": 1}, "rise_in_the_cell's_pressure_on_insertion_GPa": 0.98, "estimated_change_at_a_relaxed_volume_eV": {"solution_energy": -0.03, "barrier": -0.03}, "at_the_top": {"neighbours": {"Al": {"count": 1, "shortest_Å": 2.3, "mean_Å": 2.3}, "N": {"count": 3, "shortest_Å": 2.21, "mean_Å": 2.31}, "Ti": {"count": 6, "shortest_Å": 2.31, "mean_Å": 2.69}}, "charge_e": -0.84, "volume_Å³": 20.0, "moment_μB": 0.0}, "moving_most_across_the_top": "the guest", "at_the_end": {"neighbours": {"Al": {"count": 1, "shortest_Å": 2.37, "mean_Å": 2.37}, "N": {"count": 3, "shortest_Å": 2.15, "mean_Å": 2.18}, "Ti": {"count": 6, "shortest_Å": 2.29, "mean_Å": 2.71}}, "charge_e": -0.56, "volume_Å³": 19.0, "moment_μB": 0.0}, "jump_Å": 1.86, "neighbours_left_behind": 5, "other_atoms_that_moved_over_1_Å": [], "band": [[0.0, 0.0], [0.1, 0.13], [0.3, 0.26], [0.6, 0.58], [1.0, 0.68], [1.5, 0.84], [1.9, 0.76]], "other_bands'_tops_eV": ["0.94", "0.94", "0.94", "1.73 (unfinished)", "1.83 (unfinished)"], "proposed_paths_that_gave_no_band": 1, "moved_with_spin": false, "rise_in_the_cell's_pressure_from_start_to_top_GPa": 0.5}}, {"cell": 2, "solution_energy_eV": {"r²SCAN": 1.99, "PBEsol": 1.75, "RPBE": 1.84}, "barrier_eV": {"r²SCAN": 1.04, "PBEsol": 1.02, "RPBE": 0.87}, "top_over_the_element_eV": {"r²SCAN": 3.03, "PBEsol": 2.78, "RPBE": 2.71}, "end_over_start_eV": {"PBEsol": 0.53, "RPBE": 0.39}, "log10_of_the_hop's_rate_per_s": {"100 °C": {"r²SCAN": -1.2, "PBEsol": -0.9, "RPBE": 1.1, "spread": 2.3}, "400 °C": {"r²SCAN": 5.4, "PBEsol": 5.5, "RPBE": 6.6, "spread": 1.2}}, "in_r²SCAN": {"start's_distance_from_the_void_Å": 2.0, "at_the_start": {"neighbours": {"Al": {"count": 3, "shortest_Å": 2.33, "mean_Å": 2.6}, "N": {"count": 2, "shortest_Å": 2.06, "mean_Å": 2.07}, "Ti": {"count": 5, "shortest_Å": 2.55, "mean_Å": 2.98}}, "charge_e": -0.64, "volume_Å³": 20.1, "moment_μB": 0.0, "cell's_moment_μB": 0.7}, "host_atoms_displaced_over_1_Å_at_the_start": {"Al": 1}, "rise_in_the_cell's_pressure_on_insertion_GPa": 2.3, "estimated_change_at_a_relaxed_volume_eV": {"solution_energy": -0.13, "barrier": -0.01}, "at_the_top": {"neighbours": {"Al": {"count": 5, "shortest_Å": 2.38, "mean_Å": 2.66}, "N": {"count": 2, "shortest_Å": 2.06, "mean_Å": 2.12}, "Ti": {"count": 2, "shortest_Å": 2.37, "mean_Å": 2.81}}, "charge_e": -0.74, "volume_Å³": 19.6, "moment_μB": 0.0, "atoms_near": "N -1.18 0.01 1.68; N 2.01 -0.85 -0.15; Ti -1.52 -0.55 -1.74; Al 1.72 -0.25 1.62; Al 0.75 -2.21 -0.69; Al -2.46 0.64 0.43; N 0.17 0.12 -2.62; N 1.17 1.58 2.01; Al 0.85 2.67 0.54; Al 1.80 1.07 -2.25; N -2.50 1.33 -1.28; Al -0.50 1.13 2.94; N 1.82 2.44 -1.01; N -3.01 -1.17 0.00; N -1.04 -2.43 -1.90; Ti -2.05 -1.65 1.92"}, "moving_most_across_the_top": "N, 2.2 Å from the guest", "at_the_end": {"neighbours": {"Al": {"count": 5, "shortest_Å": 2.36, "mean_Å": 2.69}, "N": {"count": 2, "shortest_Å": 1.98, "mean_Å": 2.06}, "Ti": {"count": 2, "shortest_Å": 2.41, "mean_Å": 2.66}}, "charge_e": -0.73, "volume_Å³": 20.1, "moment_μB": 0.0, "cell's_moment_μB": 0.5}, "jump_Å": 2.18, "neighbours_left_behind": 5, "other_atoms_that_moved_over_1_Å": ["Al 1.3", "N 1.1"], "band": [[0.0, 0.0], [0.4, 0.22], [1.1, 0.83], [1.5, 0.81], [1.8, 0.99], [2.1, 0.47], [2.1, 0.4], [2.1, 0.73], [2.2, 0.24]], "other_bands'_tops_eV": ["1.18", "1.49", "1.18 (unfinished)", "1.34 (unfinished)", "1.43 (unfinished)"], "moved_with_spin": false, "rise_in_the_cell's_pressure_from_start_to_top_GPa": 0.13}}, {"cell": 3, "barrier_eV": {"PBEsol": 2.15, "RPBE": 2.17}, "end_over_start_eV": {"PBEsol": 1.57, "RPBE": 1.57}, "log10_of_the_hop's_rate_per_s": {"100 °C": {"r²SCAN": -20.6, "PBEsol": -16.2, "RPBE": -16.4, "spread": 4.4}, "400 °C": {"r²SCAN": -5.4, "PBEsol": -3.0, "RPBE": -3.1, "spread": 2.4}}, "in_r²SCAN": {"start's_distance_from_the_void_Å": 2.0, "at_the_start": {"neighbours": {"N": {"count": 2, "shortest_Å": 2.06, "mean_Å": 2.09}, "Ti": {"count": 7, "shortest_Å": 2.52, "mean_Å": 2.85}}, "charge_e": -0.36, "volume_Å³": 20.4, "moment_μB": 0.0, "cell's_moment_μB": 1.1}, "host_atoms_displaced_over_1_Å_at_the_start": {"N": 1, "Ti": 1}, "rise_in_the_cell's_pressure_on_insertion_GPa": 1.15, "estimated_change_at_a_relaxed_volume_eV": {"solution_energy": -0.04, "barrier": 0.01}, "at_the_top": {"neighbours": {"Al": {"count": 1, "shortest_Å": 2.48, "mean_Å": 2.48}, "N": {"count": 2, "shortest_Å": 2.01, "mean_Å": 2.08}, "Ti": {"count": 4, "shortest_Å": 2.66, "mean_Å": 2.81}}, "charge_e": -0.42, "volume_Å³": 20.4, "moment_μB": 0.0}, "moving_most_across_the_top": "N, 2.0 Å from the guest", "at_the_end": {"neighbours": {"Al": {"count": 1, "shortest_Å": 2.51, "mean_Å": 2.51}, "N": {"count": 2, "shortest_Å": 1.99, "mean_Å": 2.12}, "Ti": {"count": 4, "shortest_Å": 2.33, "mean_Å": 2.77}}, "charge_e": -0.46, "volume_Å³": 22.1, "moment_μB": 0.0}, "jump_Å": 2.17, "neighbours_left_behind": 6, "other_atoms_that_moved_over_1_Å": ["N 1.5", "Ti 1.2"], "band": [[0.0, 0.0], [0.0, 0.02], [0.0, 0.42], [0.1, 0.67], [0.5, 0.88], [1.0, 1.67], [1.2, 2.43], [1.2, 1.53], [1.3, 1.4], [1.8, 1.86], [2.2, 1.71]], "band's_warnings": ["neb_end_point"], "other_bands'_tops_eV": ["4.47 (unfinished)"], "moved_with_spin": false, "rise_in_the_cell's_pressure_from_start_to_top_GPa": -0.15}}, {"cell": 3, "solution_energy_eV": {"r²SCAN": 1.12, "PBEsol": 0.78, "RPBE": 1.29}, "end_over_start_eV": {"PBEsol": -1.25, "RPBE": -1.24}, "log10_of_the_hop's_rate_per_s": {"100 °C": {"r²SCAN": 4.2, "PBEsol": 0.8, "RPBE": 6.6, "spread": 5.8}, "400 °C": {"r²SCAN": 8.3, "PBEsol": 6.5, "RPBE": 9.7, "spread": 3.2}}, "in_r²SCAN": {"start's_distance_from_the_void_Å": 1.4, "at_the_start": {"neighbours": {"N": {"count": 4, "shortest_Å": 2.04, "mean_Å": 2.11}, "Ti": {"count": 6, "shortest_Å": 2.51, "mean_Å": 2.75}}, "charge_e": 0.34, "volume_Å³": 15.4, "moment_μB": 0.0, "cell's_moment_μB": 0.9}, "host_atoms_displaced_over_1_Å_at_the_start": {"Ti": 1}, "rise_in_the_cell's_pressure_on_insertion_GPa": 0.43, "estimated_change_at_a_relaxed_volume_eV": {"solution_energy": -0.01, "barrier": -0.05}, "at_the_top": {"neighbours": {"Al": {"count": 1, "shortest_Å": 2.35, "mean_Å": 2.35}, "N": {"count": 3, "shortest_Å": 2.12, "mean_Å": 2.28}, "Ti": {"count": 5, "shortest_Å": 2.33, "mean_Å": 2.64}}, "charge_e": -0.92, "volume_Å³": 21.0, "moment_μB": 0.0, "cell's_moment_μB": 0.1, "atoms_near": "N 0.83 1.28 1.47; N -2.14 0.27 0.06; Ti -1.13 0.96 1.79; Al 0.80 -1.57 -1.55; Ti 2.39 0.03 0.57; N 2.04 -0.14 -1.53; Ti -1.98 -1.39 -1.28; Ti 1.28 1.78 -1.79; Ti -0.07 -2.61 1.17; N -0.57 -1.01 -2.65; N -1.99 -2.20 1.11; N 0.71 3.22 -0.52; N 1.34 -3.08 -0.55; N -0.67 0.20 3.46; Al -1.24 0.63 -3.31"}, "moving_most_across_the_top": "the guest", "at_the_end": {"neighbours": {"Al": {"count": 1, "shortest_Å": 2.48, "mean_Å": 2.48}, "N": {"count": 4, "shortest_Å": 2.02, "mean_Å": 2.23}, "Ti": {"count": 6, "shortest_Å": 2.53, "mean_Å": 2.88}}, "charge_e": -0.48, "volume_Å³": 20.1, "moment_μB": 0.0, "cell's_moment_μB": 0.5}, "jump_Å": 2.78, "neighbours_left_behind": 7, "other_atoms_that_moved_over_1_Å": ["Ti 2.3", "Ti 1.1"], "band": [[0.0, 0.0], [0.3, 0.13], [0.7, 0.4], [1.4, 0.42], [1.8, 0.38], [2.0, 0.64], [2.5, 0.21], [2.6, -0.43], [2.6, -1.09], [2.7, -1.26], [2.8, -1.36]], "other_bands'_tops_eV": ["0.64 (to no well)", "1.07 (unfinished)", "1.07 (unfinished)", "1.39 (unfinished)", "1.93 (unfinished)"], "moved_with_spin": false, "rise_in_the_cell's_pressure_from_start_to_top_GPa": 0.95}}], "run_times": ["a search for paths on the learned potential PET-MAD-S 1.6 (121 atoms): 4,302 s on 16 vCPUs (AMD EPYC).", "r²SCAN relaxations and elastic bands in our DFT code, for a guest in a void, 6 runs (121 atoms): 400 to 1,344 s each on 16 vCPUs (AMD EPYC).", "searches for saddles and their ends with a learned potential, and not DFT, 6 runs (121 atoms): 60 to 151 s each on one shared H100.", "r²SCAN relaxations and elastic bands in our DFT code, for a guest in a void, 6 runs (121 atoms): 39 to 133 s each on one H200.", "searches for lower electronic states, and single points in r²SCAN, PBEsol and RPBE, in our DFT code, 8 runs (120 to 121 atoms): 34 to 202 s each on one H200.", "r²SCAN relaxation of an element's crystal in our DFT code (1 atoms): 9 s on 8 vCPUs (AMD EPYC).", "PBEsol relaxation of an element's crystal in our DFT code (1 atoms): 7 s on 8 vCPUs (AMD EPYC).", "RPBE relaxation of an element's crystal in our DFT code (1 atoms): 9 s on 8 vCPUs (AMD EPYC).", "searches for lower electronic states, and single points in r²SCAN, PBEsol and RPBE, in our DFT code (120 atoms): 42 s on one H100."]}